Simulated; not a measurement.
{"formula": "InTe", "space_group": "P-6m2", "property": "band gap", "method": {"name": "HSE06, without phonons or spin–orbit coupling, but for the values that name the coupling", "program": "dft", "known_error": "In our tests on 150 semiconductors to which it gave 1 to 4 eV, HSE06 missed the measured gap by 0.3 eV on average, and was up to about 1 eV too narrow in ionic ones."}, "notes": ["The change that spin–orbit coupling makes to the gap is from HSE06 made self-consistent with it.", "In our tests on 16 gaps under 4 eV, HSE06 with the coupling was 0.2 eV narrower than measured on average, and it can be 1 eV narrower in an ionic crystal."], "structure": {"cell": {"a": 4.312, "c": 17.774}, "sites": [["In", "2g", 0, 0, 0.0782], ["In", "2h", "1/3", "2/3", 0.4218], ["Te", "2g", 0, 0, 0.3443], ["Te", "2i", "2/3", "1/3", 0.1558]], "relaxed_in": "r²SCAN+rVV10", "starting_structure": "a guess, made by putting other elements into another crystal's structure, and relaxing or resizing it with learned potentials"}, "values": {"band_gap_eV": 1.02, "gap_type": "direct", "valence_top_at": "Γ", "conduction_bottom_at": "Γ", "least_direct_gap_eV": 1.02, "band_gap_with_spin_orbit_eV": 0.91, "least_direct_gap_with_spin_orbit_eV": 0.91}, "measured": ["Measured on InTe (tetragonal TlSe-type, I4/mcm): band gap 0.4 eV (77 K, scanning tunnelling spectroscopy).", "Measured on InTe (I4/mcm): band gap 0.22 eV (polycrystal, optical absorption)."], "ground_state": {"method": "r²SCAN+rVV10", "program": "dft", "energy_above_hull_meV_per_atom": 0, "band_gap_eV": 0.75, "band_gap_with_spin_orbit_eV": 0.66, "magnetic_order": "none"}, "run_times": {"this_property": ["HSE06 single point with band energies (8 atoms, 98 k-points, bands at 4 k-points): 58 s on 16 vCPUs (AMD EPYC).", "HSE06 single point (8 atoms, 16 k-points): 11 s on 16 vCPUs (AMD EPYC).", "HSE06+SOC single point (8 atoms, 16 k-points): 60 s on 16 vCPUs (AMD EPYC).", "Together these used 34 vCPU-minutes."]}}